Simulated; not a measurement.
{"formula": "Li2CrCl4", "space_group": "C2/m", "property": "electronic permittivity and Born charges", "method": {"name": "HSE06 perturbation theory, with the ions held, on the structure from r²SCAN+U (U = 1 eV on Cr), in its magnetic order", "program": "dft", "known_error": "In our tests of HSE06 on 15 magnetic insulators, beside four in which it gave no value or didn't finish, the electronic permittivity was typically 6% from the measured one, and no crystal's mean error was much over 10%, except in two compounds of Eu, whose values were 20 and 51% too high."}, "notes": ["The indices and the reflectance, at normal incidence, hold well below the gap and above the vibrations, and the polarisability is by Clausius and Mossotti's relation. A single permittivity is a mean over directions, and the single index and the reflectance follow from the mean electronic permittivity. The principal indices are listed lowest first, and the birefringence is their spread.", "Tensors have x along a and y in the plane of a and b, and a Born tensor is that of the atom at its site's listed position, with a row for each direction of the field. An element's sites are numbered in the structure's order.", "The structure's stability wasn't tested in HSE06.", "The remaining notes are on the crystal's structure and ground state.", "In our tests on five chlorides and bromides, the gap in r²SCAN with a U was up to 1.5 eV too narrow.", "r²SCAN+U can choose the wrong magnetic order, or give one to a crystal that really has none."], "structure": {"cell": {"a": 7.393, "b": 10.086, "c": 3.727, "beta": 93.33}, "sites": [["Li", "4e", 0.25, 0.25, 0], ["Cr", "2c", 0, 0, 0.5], ["Cl", "4h", 0, 0.2396, 0.5], ["Cl", "4i", 0.2427, 0, 0.9558]], "relaxed_in": "r²SCAN+U (U = 1 eV on Cr)", "starting_structure": "a calculated one from the Materials Project"}, "values": {"electronic_permittivity": 2.96, "refractive_index": 1.72, "principal_refractive_indices": [1.686, 1.723, 1.751], "birefringence": 0.065, "reflectance_below_the_gap": 0.07, "electronic_polarisability_Å3_per_formula_unit": 13.1, "electronic_permittivity_tensor": [[2.85, 0, 0.04], [0, 2.97, 0], [0.04, 0, 3.06]], "born_charges_e": [{"site": "Li", "mean": 1.19, "tensor": [[1.17, 0.27, 0.02], [0.3, 1.22, 0.05], [0.02, 0.08, 1.19]]}, {"site": "Cr", "mean": 1.81, "tensor": [[1.48, 0, 0.13], [0, 1.82, 0], [0.13, 0, 2.12]]}, {"site": "Cl1", "mean": -1.05, "tensor": [[-0.98, 0, 0], [0, -1.12, 0], [0.01, 0, -1.04]]}, {"site": "Cl2", "mean": -1.05, "tensor": [[-0.93, 0, -0.09], [0, -1.01, 0], [-0.09, 0, -1.2]]}]}, "ground_state": {"method": "r²SCAN+U", "program": "dft", "energy_above_hull_meV_per_atom": 7, "magnetic_order": "antiferromagnetic"}, "notes_on_the_results": {"notes": ["The remaining notes are on the crystal's structure and ground state.", "The crystal lies 7 meV per atom above another structure of this formula, one from the Materials Project in space group C2/c."]}, "run_times": {"this_property": ["HSE06 single point (14 atoms, 16 k-points, spin-polarised): 1.7 min on 16 vCPUs (Intel Xeon).", "HSE06 DFPT permittivity and Born charges with their ground state (14 atoms, 16 k-points, further k-points of its own for the field's response, spin-polarised): 3.9 min on 32 vCPUs (Intel Xeon).", "Together these used 2.5 vCPU-hours."]}}